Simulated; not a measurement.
{"formula": "Na5Fe3F14", "space_group": "P2_1/c", "property": "magnetic ground state among collinear orders", "method": {"name": "r²SCAN+U (U = 2.5 eV on Fe)", "program": "dft", "known_error": "On oxides and halides with a U in our tests, it told rightly whether a magnet has a net moment or is an antiferromagnet in 158 of 184, missed measured ordered moments by 0.3 μB on average, and gave an order to 10 of 11 that really have none. Its competing phases and elements may have used any of our builds. Put on one zero, their energies agreed within 0.13 meV per atom in nine of ten, but about one magnetic run in fifty ended in another state."}, "notes": ["The moments are spins alone, and a site's is that within a sphere whose radius is about 0.4 of its atom's shortest bond.", "A label such as Fe1 counts that element's sites, in the structure's order.", "In our tests on five chlorides and bromides, the gap in r²SCAN with a U was up to 1.5 eV too narrow. We have tested no fluoride, whose gap may be several eV too narrow."], "caution": "Some of these results are doubtful; see the notes after them.", "structure": {"cell": {"a": 7.385, "b": 7.293, "c": 12.623, "beta": 124.91}, "sites": [["Na", "2a", 0, 0, 0], ["Na", "4e", 0.0086, 0.2403, 0.735], ["Na", "4e", 0.4942, 0.6913, 0.2517], ["Fe", "2b", 0.5, 0, 0], ["Fe", "2c", 0, 0, 0.5], ["Fe", "2d", 0.5, 0, 0.5], ["F", "4e", 0.1145, 0.6557, 0.1479], ["F", "4e", 0.1455, 0.2138, 0.6063], ["F", "4e", 0.1811, 0.005, 0.8832], ["F", "4e", 0.2525, 0.5789, 0.0007], ["F", "4e", 0.3052, 0.0601, 0.3224], ["F", "4e", 0.4556, 0.5688, 0.6308], ["F", "4e", 0.4927, 0.2524, 0.0551]], "relaxed_in": "r²SCAN+U (U = 2.5 eV on Fe)", "starting_structure": "a measured one from the Crystallography Open Database"}, "values": {"magnetic_order": "ferrimagnetic", "kind_of_order_is_decided_in_this_method": false, "net_moment_μB_per_formula_unit": 5.0, "magnetisation_T": 0.21, "site_moments_μB": {"Fe1": 4.08, "Fe2": 4.07, "Fe3": -4.04, "F1": 0.1, "F2": 0.09, "F3": 0.1, "F5": -0.11, "F6": 0.1}, "list_of_orders": [{"order": "the ground state's order (spins opposed in all of the Fe1–Fe3 pairs at 3.64 Å, all of the Fe2–Fe3 pairs at 3.69 Å and none of the Fe1–Fe2 pairs at 5.18 Å)", "energy_meV_per_magnetic_atom": -46}, {"order": "spins opposed in all of the Fe1–Fe3 pairs at 3.64 Å, all of the Fe2–Fe3 pairs at 3.69 Å and 1/6 of the Fe1–Fe2 pairs at 5.18 Å", "energy_meV_per_magnetic_atom": -46}, {"order": "spins opposed in all of the Fe1–Fe3 pairs at 3.64 Å, all of the Fe2–Fe3 pairs at 3.69 Å and 1/3 of the Fe1–Fe2 pairs at 5.18 Å", "energy_meV_per_magnetic_atom": -45}, {"order": "parallel spins", "energy_meV_per_magnetic_atom": 0}]}, "measured": ["Measured on Na5Fe3F14 (chiolite type): saturation moment per atom 0.226 μB.", "Measured on Na5Fe3F14 (chiolite): saturation moment per atom 0.226 μB (4.2 K).", "Measured on Na5Fe3F14 (γ, P42212): saturation moment per atom 0.226 μB (powder, extrapolated to 0 K)."], "ground_state": {"method": "r²SCAN+U", "program": "dft", "energy_above_hull_meV_per_atom": 9}, "notes_on_the_results": {"notes": ["By their coarse meshes of k-points, the list's energies can be several meV off.", "The magnetic order is undecided, since the lowest states are too close to rank with confidence. One of them has opposed spins and no net moment, and the values are for another. Spins are opposed in all of the Fe1–Fe3 pairs at 3.65 Å and in all of the Fe2–Fe3 pairs at 3.69 Å. The pairs that F bridges at over 140° are Fe–F–Fe at 3.69 Å (145°), all opposed.", "This is the lowest state found from 44 collinear starts. The list's distances and energies, per Fe, are from rougher runs with fewer k-points, on the structure relaxed from parallel spins. With the two compared states relaxed and with the full k-points, this state lies 48 meV per Fe below parallel spins. The list leaves out further states, from −36 up."]}}